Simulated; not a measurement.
{"formula": "K2NpIr3O12", "space_group": "R-3m", "property": "band gap", "method": {"name": "HSE06, without phonons or spin–orbit coupling", "program": "dft", "known_error": "In our tests HSE06 left no gap in two magnets that are measured to have one of about 1 eV or more."}, "notes": ["The calculation keeps the crystal's symmetry, so it could miss a gap that needs orbitals or charges to order, or atoms to pair.", "Spin–orbit coupling, which is left out, can open a gap in a partly filled 4d or 5d shell.", "The remaining notes are on the crystal's structure and ground state.", "A partly filled 5f shell has several states in r²SCAN, and a calculation can end in one that is up to 0.1 eV per atom above the lowest, with another gap and another ranking of the magnetic orders.", "The ground state's moments on neptunium are the spins alone, without the orbital moments that spin–orbit coupling brings. The real moments on neptunium, and their order, may be quite different, or they may vanish.", "r²SCAN puts the filled 5f levels of neptunium too high and the empty ones too low, which can close a gap, and then makes its magnetic order unreliable.", "Without a U, r²SCAN can turn an insulating oxide or halide with moments into a metal.", "r²SCAN can give a metal moments that are too large, or that the real one lacks, and can choose the wrong order."], "caution": "The crystal's structure or ground state is in some doubt; see the notes after the results.", "values": {"band_gap_eV": 0.0}, "structure": {"cell": {"a": 7.132, "c": 18.448}, "sites": [["K", "6c", 0, 0, 0.3885], ["Np", "3a", 0, 0, 0], ["Ir", "9d", 0.5, 0, 0.5], ["O", "18h", 0.1318, 0.8682, 0.1822], ["O", "18h", 0.1377, 0.8623, 0.9374]], "relaxed_in": "r²SCAN", "starting_structure": "a calculated one from the Alexandria database"}, "ground_state": {"method": "r²SCAN", "program": "dft", "energy_above_hull_meV_per_atom": 51, "band_gap_eV": 0.0, "magnetic_order": "ferrimagnetic", "kind_of_order_is_decided_in_this_method": false}, "notes_on_the_results": {"notes": ["Neither spin has a gap at the Fermi level in HSE06.", "The remaining notes are on the crystal's structure and ground state.", "The magnetic order is undecided, since the orders that were compared may have ended in different structures or states.", "In its magnetic order, a distortion strains the crystal by up to 0.3% and shifts atoms by up to 0.04 Å, which is averaged out in the structure that is given.", "The ground state leaves out spin–orbit coupling, which is strong on Ir, and can change or remove the moments, and with them the order and any gap.", "A further run with spin–orbit coupling ended with markedly other moments than the ground state's, which may or may not be the coupling's doing."]}, "run_times": {"this_property": ["HSE06 single point with band energies, 3 runs (18 atoms, 60 k-points, bands at 13 k-points, spin-polarised): 16 to 48 min each on 16 vCPUs (Intel Xeon), summing to 89 min.", "PBEsol+U single point, with its SCF unconverged (18 atoms, 2×2×2 k-mesh, spin-polarised): 66 s on 4 vCPUs (Intel Xeon).", "PBEsol+U single point, 9 runs (18 atoms, 2×2×2 k-mesh, spin-polarised): 22 s to 4.5 min each on 4 vCPUs (Intel Xeon), summing to 19 min.", "PBEsol+U search for the lowest filling of the orbitals (18 atoms, 2×2×2 k-mesh, spin-polarised, light settings): 2.8 min on 4 vCPUs (Intel Xeon).", "HSE06 single point with band energies, with its SCF unconverged, 2 runs (18 atoms, 60 k-points, bands at 13 k-points, spin-polarised): 3.7 to 4.5 min each on 16 vCPUs (Intel Xeon).", "Together these used 27 vCPU-hours."]}}